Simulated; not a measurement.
{"formula": "MgAgAu2", "space_group": "Pmmn", "property": "orbital make-up of the electronic states", "method": {"name": "r²SCAN, with Löwdin's projections of the states", "program": "our DFT code", "known_error": "In our tests on 61 crystals, our DFT code and VASP agreed within 0.05 eV on a centre and 1 point on a share nine times in ten, but another choice of orbitals often changes a share by 10 to 60% of itself, and typically moves a centre by 0.1 eV, or by 0.3 for an early metal's d and 0.7 for a metal's p."}, "notes": ["Our DFT code projects the states on free atoms' orbitals, made orthogonal by Löwdin's method, and our own script averages over energy, so counts and shares are approximate.", "A shell's centre is the mean energy of the middle 80% of its filled states, over all its element's atoms, and its marks are the means around their 10% and 90% points. Its count includes its share of the bonds, so a formally empty shell has one too.", "Energies are from the Fermi level, and states are counted down to −12 eV. A shell may have gaps between its marks, so its centre is a mean and needn't be a level. Weight in a distant band can pull a mark far out, and the centre too.", "Densities of states are of both spins, and are converged to about 5%, except beside narrow peaks and in dips. Those at the Fermi level are averaged over about 0.1 eV, so beside a steep edge they take in its tail.", "These states are calculated without spin–orbit coupling, which would split Au 5d."], "caution": "Some of these results are doubtful; see the notes after them.", "structure": {"origin_choice": 2, "cell": {"a": 4.752, "b": 5.82, "c": 5.012}, "sites": [["Mg", "2a", 0.25, 0.25, 0.1781], ["Ag", "2b", 0.25, 0.75, 0.1746], ["Au", "4e", 0.25, -0.0006, 0.6794]], "relaxed_in": "r²SCAN", "starting_structure": "a calculated one from the Alexandria database"}, "values": {"filled_shells": {"Ag 4d": {"electrons_per_atom": 9.9, "centre_eV": -4.97, "lower_mark_eV": -6.3, "upper_mark_eV": -3.3}, "Au 5d": {"electrons_per_atom": 9.8, "centre_eV": -4.7, "lower_mark_eV": -6.3, "upper_mark_eV": -3.1}}, "states_at_the_fermi_level_per_eV_per_atom": 0.24, "mean_states_per_eV_per_atom_in_ranges_from_the_fermi_level": {"−1.5 to 0 eV": 0.26, "−0.3 to 0 eV": 0.26, "0 to 0.3 eV": 0.25, "0 to 1.5 eV": 0.27}, "shares_at_the_fermi_level_percent": {"Au 5d": 12, "Ag 4d": 3, "the rest": 85}, "states_at_the_fermi_level_per_eV_per_atom_of_its_element": {"Ag 4d": 0.034, "Au 5d": 0.056}}, "ground_state": {"method": "r²SCAN", "program": "our DFT code", "energy_above_hull_meV_per_atom": 1, "magnetic_order": "none"}, "notes_on_the_results": {"notes": ["Within 1.5 eV of the Fermi level the density of states, per eV and atom and averaged over about 0.1 eV, is highest (0.30) at +0.95 eV. Within 1.5 eV of the Fermi level it is lowest (0.22) at the upper end of that range.", "The rest of the states lies in shells that aren't named, such as most elements' outer s, or in no orbital, as between the atoms. At the Fermi level it is so large that the named shells are a poor description. Most metals' empty p shells aren't projected on, so their neighbours' counts and shares take in part of that weight.", "The remaining notes are on the crystal's structure and ground state.", "Learned potentials relaxed some other structures of this formula and put them higher, and DFT didn't calculate them, so one may still be lower."]}, "run_times": {"this_property": ["Our DFT code, r²SCAN single point with density of states (8 atoms, 336 k-points, 2,002-point k-mesh for the density of states): 21 s on 16 vCPUs (AMD EPYC)."]}}